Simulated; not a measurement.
{"series": "Permittivity and gap: perovskite ATiO₃ with 4 Pb for A in 8 formula units, with its cations in a quasi-random order, stress-free", "what_changes": "A", "about": "These values are gathered from the members' own records, and the series may have further members that aren't given here. A pair of members is compared in the methods that have both. The methods disagree on it if two put it in opposite orders, each by more than any stated margin, and it's otherwise too close to tell if one is within that margin. Signs are counted likewise. A percentage is null where the mean size is within the margin. Agreement between methods doesn't show that they're right.", "quantities": [{"methods_and_checks": [{"for": ["Ba"], "about": "DFT in VASP at 0 K, in small ordered cells, from structures that the learned potential PET-MAD proposed. Each functional has its own relaxations. A ferroelectric cell's permittivity is that of one frozen domain. So a dopant or strain that makes it more polar can lower it here, and yet raise it at room temperature, by bringing the Curie point nearer. No such permittivity has a check against measurements. Of the checks against measurements that bear on such cells, r²SCAN+rVV10 passed 2 and missed 3, as the members' records say. It missed the check of changes with doping and alloying. A doped cell is one arrangement in one shape of cell, either of which can decide the sign of a change."}, {"for": ["Ca"], "about": "DFT in VASP at 0 K, in small ordered cells, from structures that the learned potential PET-MAD proposed. Each functional has its own relaxations. A ferroelectric cell's permittivity is that of one frozen domain. So a dopant or strain that makes it more polar can lower it here, and yet raise it at room temperature, by bringing the Curie point nearer. No such permittivity has a check against measurements. Of the checks against measurements that bear on such cells, r²SCAN+rVV10 passed 2 and missed 3, as the members' records say. It missed the check of changes with doping and alloying. A doped cell is one arrangement in one shape of cell, either of which can decide the sign of a change. Undoped CaTiO₃'s permittivity in r²SCAN+rVV10 is about 290 to 590 along its axes, against a measured 170 at room temperature (quoted by Železný and others)."}, {"for": ["Sr"], "about": "DFT in VASP at 0 K, in small ordered cells, from structures that the learned potential PET-MAD proposed. Each functional has its own relaxations. A ferroelectric cell's permittivity is that of one frozen domain. So a dopant or strain that makes it more polar can lower it here, and yet raise it at room temperature, by bringing the Curie point nearer. No such permittivity has a check against measurements. Of the checks against measurements that bear on such cells, r²SCAN+rVV10 passed 2 and missed 3, as the members' records say. It missed the check of changes with doping and alloying. A doped cell is one arrangement in one shape of cell, either of which can decide the sign of a change. Undoped SrTiO₃ is slightly ferroelectric here in r²SCAN+rVV10 and PBEsol, but not in the LDA, so a change that undoes this can raise its permittivity. The real crystal isn't polar even when cold, because of its ions' quantum motion, which is left out here."}], "members": [{"member": "Ba", "note": "As the cell repeats, its added Pb atoms form an endless network of sites under 4 Å apart. By formal charges, its ions' shifts give a polarisation in µC/cm² of 39.9 in r²SCAN+rVV10, 39.4 in PBEsol and 32.4 in the LDA. Its own record lists a doubt.", "r²SCAN+rVV10": 8.2, "PBEsol": 7.5, "LDA": 5.4}, {"member": "Ca", "note": "As the cell repeats, its added Pb atoms form an endless network of sites under 4 Å apart. Its own record lists a doubt."}, {"member": "Sr", "note": "As the cell repeats, its added Pb atoms form an endless network of sites under 4 Å apart. By formal charges, its ions' shifts give a polarisation in µC/cm² of 35.9 in r²SCAN+rVV10, 37.5 in PBEsol and 30.8 in the LDA. Its own record lists a doubt.", "r²SCAN+rVV10": 7.4, "PBEsol": 7.2, "LDA": 5.1}]}, {"quantity": "the permittivity between fields of ±1 MV/cm along the most polarisable axis", "methods_and_checks": ["DFT in VASP at 0 K, in small ordered cells, from structures that the learned potential PET-MAD proposed. Each functional has its own relaxations. Of the checks against measurements that bear on such cells, r²SCAN+rVV10 passed none and missed 1, as the members' records say. A doped cell is one arrangement in one shape of cell, either of which can decide the sign of a change."], "members": [{"member": "Ba", "note": "As the cell repeats, its added Pb atoms form an endless network of sites under 4 Å apart. Its own record lists a doubt.", "r²SCAN+rVV10": 145.0, "PBEsol": 156.0, "LDA": 197.0}, {"member": "Ca", "note": "As the cell repeats, its added Pb atoms form an endless network of sites under 4 Å apart. Its own record lists a doubt."}, {"member": "Sr", "note": "As the cell repeats, its added Pb atoms form an endless network of sites under 4 Å apart. Its own record lists a doubt.", "r²SCAN+rVV10": 165.0, "PBEsol": 169.0, "LDA": 247.0}]}, {"quantity": "the gap, in eV", "methods_and_checks": ["DFT in VASP at 0 K, in small ordered cells, from structures that the learned potential PET-MAD proposed. Each functional has its own relaxations, but for the hybrids and any G₀W₀, which are on the r²SCAN+rVV10 structures. Of the checks against measurements that bear on such cells, HSE06 passed 1 and missed none, as the members' records say. A doped cell is one arrangement in one shape of cell, either of which can decide the sign of a change."], "members": [{"member": "Ba", "note": "As the cell repeats, its added Pb atoms form an endless network of sites under 4 Å apart. Its own record lists a doubt.", "r²SCAN+rVV10": 2.27, "PBEsol": 1.91, "LDA": 1.73, "HSE06": 3.17, "dielectric-dependent hybrid": 3.14}, {"member": "Ca", "note": "As the cell repeats, its added Pb atoms form an endless network of sites under 4 Å apart. Its own record lists a doubt.", "r²SCAN+rVV10": 2.32, "PBEsol": 2.07, "LDA": 1.53, "HSE06": 3.27, "dielectric-dependent hybrid": 3.29}, {"member": "Sr", "note": "As the cell repeats, its added Pb atoms form an endless network of sites under 4 Å apart. Its own record lists a doubt.", "r²SCAN+rVV10": 2.21, "PBEsol": 1.86, "LDA": 1.71, "HSE06": 3.1, "dielectric-dependent hybrid": 3.05}], "agreement": {"margin": 0.02, "all methods": {"on_each_member's_sign": {"agree": 3, "disagree": 0}, "on_each_pair's_order": {"agree": 0, "disagree": 2, "too_close_to_tell": 1}}, "PBEsol against r²SCAN+rVV10": {"on_each_member's_sign": {"agree": 3, "disagree": 0}, "on_each_pair's_order": {"agree": 3, "disagree": 0}, "mean_difference": -0.32, "mean_absolute_difference_as_percent_of_the_mean_size": 14.1}, "LDA against r²SCAN+rVV10": {"on_each_member's_sign": {"agree": 3, "disagree": 0}, "on_each_pair's_order": {"agree": 0, "disagree": 2, "too_close_to_tell": 1}, "mean_difference": -0.61, "mean_absolute_difference_as_percent_of_the_mean_size": 26.9, "mean_absolute_difference_in_changes_between_members_as_percent_of_their_mean_size": 263.6}, "HSE06 against r²SCAN+rVV10": {"on_each_member's_sign": {"agree": 3, "disagree": 0}, "on_each_pair's_order": {"agree": 3, "disagree": 0}, "mean_difference": 0.913, "mean_absolute_difference_as_percent_of_the_mean_size": 40.3, "mean_absolute_difference_in_changes_between_members_as_percent_of_their_mean_size": 54.5}, "dielectric-dependent hybrid against r²SCAN+rVV10": {"on_each_member's_sign": {"agree": 3, "disagree": 0}, "on_each_pair's_order": {"agree": 3, "disagree": 0}, "mean_difference": 0.893, "mean_absolute_difference_as_percent_of_the_mean_size": 39.4, "mean_absolute_difference_in_changes_between_members_as_percent_of_their_mean_size": 118.2}}}]}